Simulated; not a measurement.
{"material": "monolayer GaTe on Sb(0001)", "family": "contacts to monolayer semiconductors", "design": {"channel": "GaTe", "contact": "Sb", "face": null}, "system": "monolayer GaTe on Sb(0001)", "channel": "GaTe", "contact": "Sb", "contact_structure": "arsenic type", "contact_face": "(0001)", "method": "One unstrained sheet on a slab of the contact, relaxed in r²SCAN+rVV10 by our DFT code, with 0.1 eV of Gaussian smearing, from a structure that the learned potential PET-MAD had chosen and relaxed. The free sheet's HSE06 band edges, with spin–orbit shifts from r²SCAN in VASP, are placed by the electrostatic potential at the sheet's innermost atoms. The values are the cells' weighted mean.", "check_against_measurements": {"summary": "Against published spectra of 18 monolayers on clean conductors (such as those of Bruix et al.), hole barriers were 0.20 eV off (root mean square, and 0.64 at worst), and the change from one channel to another 0.13 eV off, while three monolayer transistors' electron barriers (Xing et al. and Liu et al.) were 0.16 to 0.63 eV under the calculated ones. The change from one contact to another is much less sure: in those spectra it was 0.23 eV off, no better than predicting no change (0.20), and in devices, mostly of thicker flakes that were calculated as one sheet, it was 0.34 eV off against 0.42, a gain that rests on one laboratory's series, with only 5 of 14 large calculated changes measured at half their size or more. One more measured contact gave no result, as its relaxation didn't settle. A later comparison, with one spectrum each of MoSSe, WSSe, PtTe₂, phosphorene, arsenene and PbI₂ (such as that of Sakano et al.), was worse: their hole barriers were 0.38 eV off (0.73 for phosphorene), and a change of channel 0.41 eV, against 0.73 for predicting none. Beyond those, only the dichalcogenides of Mo and W, PtSe₂, InSe and GaSe were compared. The other properties, the metallic compounds and most of the other contacts weren't.", "properties": {"electron barrier": {"bar": "missed, with an error of 0.23 eV in a change of contact in spectra, against 0.20 for predicting no change, though it met the bar in devices and, over all the spectra, for a change of channel", "least_change_taken_as_resolved": "0.45 eV"}, "hole barrier": {"bar": "missed, with an error of 0.23 eV in a change of contact in spectra, against 0.20 for predicting no change, though it met the bar in devices and, over all the spectra, for a change of channel", "least_change_taken_as_resolved": "0.45 eV"}}, "failed": {"a barrier's change between two contacts, against spectra": "an error in a change of 0.23 eV, against a bar of 0.40 and 0.20 for predicting no change, though it beat that against devices"}}, "limits": "This is an ideal, clean and static contact to an undoped sheet, unlike a metal that is evaporated straight onto one. The free sheet's edges are moved rigidly, which leaves out the contact's screening of the gap and the mixing of their states. Barriers read from transistors can be far lower. Only pure Fe, Co and Ni have spin, and no charge density wave is looked for, though a contact's free top layer can relax into one. The sheet can shift one thin slab's work function by up to about 0.3 eV.", "definitions": "The electron barrier is the sheet's conduction edge less the Fermi level, and the hole barrier the Fermi level less its valence edge. The spacing is between the two facing planes of atoms. The work of separation parts the two without letting either relax.", "free_sheet": {"structure": "GaSe type", "lattice_A": [4.064, 4.064], "ionisation_energy_eV": 5.626, "electron_affinity_eV": 3.504}, "values": {"electron_barrier_eV": 0.442, "hole_barrier_eV": 1.68, "work_function_of_slab_underside_eV": 4.071, "vacuum_level_change_on_adding_sheet_eV": -0.118, "rigid_work_of_separation_J_per_m2": 0.21, "spacing_between_outer_planes_A": 3.722}, "cells": [{"contact_thickness": "6 planes", "contact_strains": [-0.0226, -0.0226], "area_A2": 185.93, "weight": 0.5, "values": {"electron_barrier_eV": 0.42, "hole_barrier_eV": 1.703, "work_function_of_slab_underside_eV": 4.046, "vacuum_level_change_on_adding_sheet_eV": -0.115, "rigid_work_of_separation_J_per_m2": 0.209, "spacing_between_outer_planes_A": 3.706}, "largest_force_eV_per_A": 0.005, "structure_from_learned_potential": {"cell_A": [[-4.064, 14.078, 0.0], [-10.16, -10.558, 0.0], [0.0, 0.0, 32.133]], "symbols": ["Ga", "Ga", "Te", "Te", "Ga", "Ga", "Te", "Te", "Ga", "Ga", "Te", "Te", "Ga", "Ga", "Te", "Te", "Ga", "Ga", "Te", "Te", "Ga", "Ga", "Te", "Te", "Ga", "Ga", "Te", "Te", "Ga", "Ga", "Te", "Te", "Ga", "Ga", "Te", "Te", "Ga", "Ga", "Te", "Te", "Ga", "Ga", "Te", "Te", "Ga", "Ga", "Te", "Te", "Ga", "Ga", "Te", "Te", "Sb", "Sb", "Sb", "Sb", "Sb", "Sb", "Sb", "Sb", "Sb", "Sb", "Sb", "Sb", "Sb", "Sb", "Sb", "Sb", "Sb", "Sb", "Sb", "Sb", "Sb", "Sb", "Sb", "Sb", "Sb", "Sb", "Sb", "Sb", "Sb", "Sb", "Sb", "Sb", "Sb", "Sb", "Sb", "Sb", "Sb", "Sb", "Sb", "Sb", "Sb", "Sb", "Sb", "Sb", "Sb", "Sb", "Sb", "Sb", "Sb", "Sb", "Sb", "Sb", "Sb", "Sb", "Sb", "Sb", "Sb", "Sb", "Sb", "Sb", "Sb", "Sb", "Sb", "Sb", "Sb", "Sb", "Sb", "Sb", "Sb", "Sb", "Sb", "Sb"], "positions_A": [[-20.681, -5.245, 23.831], [-20.672, -5.253, 21.401], [-20.69, -2.908, 25.118], [-20.705, -2.916, 20.123], [-22.731, -1.746, 23.855], [-22.735, -1.767, 21.432], [-22.714, 0.602, 25.133], [-22.748, 0.594, 20.209], [-24.758, 1.798, 23.904], [-24.757, 1.794, 21.49], [-24.745, 4.164, 25.132], [-24.715, 4.132, 20.21], [-18.669, -1.732, 23.832], [-18.676, -1.74, 21.403], [-18.645, 0.612, 25.108], [-18.67, 0.594, 20.118], [-20.686, 1.778, 23.852], [-20.683, 1.765, 21.429], [-20.667, 4.135, 25.108], [-20.68, 4.102, 20.15], [-22.701, 5.323, 23.859], [-22.68, 5.322, 21.436], [-22.715, 7.673, 25.118], [-22.697, 7.651, 20.127], [-16.635, 1.796, 23.808], [-16.64, 1.794, 21.378], [-16.627, 4.143, 25.077], [-16.625, 4.136, 20.094], [-18.657, 5.321, 23.808], [-18.649, 5.32, 21.377], [-18.674, 7.655, 25.104], [-18.671, 7.678, 20.113], [-20.694, 8.847, 23.83], [-20.69, 8.851, 21.401], [-20.703, 11.184, 25.118], [-20.695, 11.198, 20.123], [-12.554, 1.812, 23.848], [-12.545, 1.814, 21.423], [-12.564, 4.162, 25.104], [-12.534, 4.141, 20.114], [-14.594, 5.312, 23.804], [-14.592, 5.302, 21.373], [-14.617, 7.646, 25.103], [-14.626, 7.67, 20.142], [-16.647, 8.84, 23.845], [-16.654, 8.84, 21.42], [-16.653, 11.181, 25.131], [-16.638, 11.216, 20.204], [-18.678, 12.372, 23.855], [-18.689, 12.381, 21.432], [-18.664, 14.726, 25.105], [-18.633, 14.72, 20.145], [-9.129, 8.8, 16.545], [-9.112, -6.443, 16.538], [-0.015, -0.011, 16.571], [-4.074, -1.16, 16.568], [-8.119, -2.322, 16.502], [-3.04, 2.931, 16.571], [-7.143, 1.786, 16.533], [-11.207, 0.58, 16.505], [-2.017, 7.015, 16.505], [-6.109, 5.851, 16.547], [-10.174, 4.709, 16.548], [-5.092, 9.936, 16.536], [-7.811, 4.122, 14.976], [-11.876, 2.953, 14.992], [-2.728, 9.367, 14.96], [-6.778, 8.193, 14.976], [-10.821, 7.049, 14.976], [-5.768, 12.313, 15.01], [-5.732, -2.925, 14.985], [-9.801, -4.112, 14.959], [-0.672, 2.343, 15.012], [-4.745, 1.185, 15.009], [-8.815, 0.023, 14.958], [-3.736, 5.254, 14.989], [-8.466, 6.452, 12.575], [-12.53, 5.279, 12.575], [-3.386, 11.731, 12.575], [-7.45, 10.558, 12.575], [-7.45, -4.692, 12.575], [-2.371, 0.587, 12.575], [-6.434, -0.587, 12.575], [-10.498, -1.76, 12.575], [-11.514, -5.866, 12.575], [-5.418, 3.519, 12.575], [-9.482, 2.346, 12.575], [-4.402, 7.625, 12.575], [-7.112, 1.76, 11.023], [-11.176, 0.587, 11.023], [-2.032, 7.039, 11.023], [-6.096, 5.866, 11.023], [-10.16, 4.692, 11.023], [-5.08, 9.972, 11.023], [-9.144, 8.798, 11.023], [-9.144, -6.452, 11.023], [-4.064, 14.078, 11.023], [-4.064, -1.173, 11.023], [-8.128, -2.346, 11.023], [-3.048, 2.933, 11.023], [-7.789, 4.106, 8.552], [-11.853, 2.933, 8.552], [-2.709, 9.385, 8.552], [-6.773, 8.212, 8.552], [-10.837, 7.039, 8.552], [-5.757, 12.318, 8.552], [-5.757, -2.933, 8.552], [-9.821, -4.106, 8.552], [-0.677, 2.346, 8.552], [-4.741, 1.173, 8.552], [-8.805, 0.0, 8.552], [-3.725, 5.279, 8.552], [-6.434, -0.587, 7.0], [-10.498, -1.76, 7.0], [-1.355, 4.692, 7.0], [-5.418, 3.519, 7.0], [-9.482, 2.346, 7.0], [-4.402, 7.625, 7.0], [-8.466, 6.452, 7.0], [-12.53, 5.279, 7.0], [-3.386, 11.731, 7.0], [-7.45, 10.558, 7.0], [-7.45, -4.692, 7.0], [-2.371, 0.587, 7.0]]}, "structure_after_dft": {"cell_A": [[-4.064, 14.078, 0.0], [-10.16, -10.558, 0.0], [0.0, 0.0, 32.133]], "symbols": ["Ga", "Ga", "Te", "Te", "Ga", "Ga", "Te", "Te", "Ga", "Ga", "Te", "Te", "Ga", "Ga", "Te", "Te", "Ga", "Ga", "Te", "Te", "Ga", "Ga", "Te", "Te", "Ga", "Ga", "Te", "Te", "Ga", "Ga", "Te", "Te", "Ga", "Ga", "Te", "Te", "Ga", "Ga", "Te", "Te", "Ga", "Ga", "Te", "Te", "Ga", "Ga", "Te", "Te", "Ga", "Ga", "Te", "Te", "Sb", "Sb", "Sb", "Sb", "Sb", "Sb", "Sb", "Sb", "Sb", "Sb", "Sb", "Sb", "Sb", "Sb", "Sb", "Sb", "Sb", "Sb", "Sb", "Sb", "Sb", "Sb", "Sb", "Sb", "Sb", "Sb", "Sb", "Sb", "Sb", "Sb", "Sb", "Sb", "Sb", "Sb", "Sb", "Sb", "Sb", "Sb", "Sb", "Sb", "Sb", "Sb", "Sb", "Sb", "Sb", "Sb", "Sb", "Sb", "Sb", "Sb", "Sb", "Sb", "Sb", "Sb", "Sb", "Sb", "Sb", "Sb", "Sb", "Sb", "Sb", "Sb", "Sb", "Sb", "Sb", "Sb", "Sb", "Sb", "Sb", "Sb", "Sb", "Sb"], "positions_A": [[-20.681, -5.251, 23.848], [-20.675, -5.256, 21.418], [-20.691, -2.912, 25.123], [-20.711, -2.915, 20.15], [-22.732, -1.749, 23.874], [-22.737, -1.763, 21.449], [-22.718, 0.599, 25.14], [-22.749, 0.597, 20.23], [-24.759, 1.792, 23.918], [-24.759, 1.793, 21.5], [-24.746, 4.156, 25.14], [-24.727, 4.133, 20.232], [-18.671, -1.736, 23.848], [-18.678, -1.739, 21.418], [-18.649, 0.608, 25.114], [-18.676, 0.6, 20.151], [-20.69, 1.776, 23.874], [-20.689, 1.77, 21.449], [-20.67, 4.131, 25.118], [-20.685, 4.109, 20.178], [-22.703, 5.317, 23.878], [-22.688, 5.32, 21.454], [-22.715, 7.668, 25.124], [-22.702, 7.649, 20.152], [-16.636, 1.794, 23.834], [-16.642, 1.798, 21.402], [-16.629, 4.138, 25.094], [-16.63, 4.138, 20.122], [-18.656, 5.315, 23.834], [-18.65, 5.318, 21.402], [-18.676, 7.652, 25.112], [-18.67, 7.676, 20.147], [-20.694, 8.843, 23.847], [-20.692, 8.851, 21.417], [-20.705, 11.18, 25.124], [-20.698, 11.199, 20.148], [-12.556, 1.803, 23.872], [-12.552, 1.808, 21.447], [-12.563, 4.156, 25.112], [-12.543, 4.138, 20.149], [-14.597, 5.306, 23.832], [-14.597, 5.3, 21.4], [-14.615, 7.643, 25.115], [-14.626, 7.665, 20.171], [-16.644, 8.836, 23.869], [-16.65, 8.838, 21.443], [-16.653, 11.179, 25.139], [-16.64, 11.21, 20.227], [-18.679, 12.367, 23.874], [-18.689, 12.378, 21.449], [-18.667, 14.719, 25.117], [-18.643, 14.72, 20.173], [-9.128, 8.803, 16.478], [-9.109, -6.433, 16.468], [-0.004, -0.012, 16.503], [-4.071, -1.166, 16.5], [-8.123, -2.322, 16.416], [-3.039, 2.937, 16.506], [-7.146, 1.78, 16.462], [-11.196, 0.575, 16.415], [-2.011, 7.024, 16.42], [-6.101, 5.853, 16.48], [-10.172, 4.704, 16.477], [-5.079, 9.932, 16.465], [-7.806, 4.12, 14.913], [-11.872, 2.95, 14.917], [-2.725, 9.367, 14.875], [-6.775, 8.192, 14.914], [-10.819, 7.048, 14.914], [-5.764, 12.31, 14.951], [-5.731, -2.926, 14.915], [-9.798, -4.113, 14.877], [-0.669, 2.344, 14.956], [-4.743, 1.184, 14.953], [-8.81, 0.021, 14.872], [-3.732, 5.255, 14.921], [-8.466, 6.452, 12.536], [-12.53, 5.279, 12.536], [-3.386, 11.731, 12.536], [-7.45, 10.558, 12.536], [-7.45, -4.692, 12.536], [-2.371, 0.587, 12.536], [-6.434, -0.587, 12.536], [-10.498, -1.76, 12.536], [-11.514, -5.866, 12.536], [-5.418, 3.519, 12.536], [-9.482, 2.346, 12.536], [-4.402, 7.625, 12.536], [-7.112, 1.76, 10.996], [-11.176, 0.587, 10.996], [-2.032, 7.039, 10.996], [-6.096, 5.866, 10.996], [-10.16, 4.692, 10.996], [-5.08, 9.972, 10.996], [-9.144, 8.798, 10.996], [-9.144, -6.452, 10.996], [-4.064, 14.078, 10.996], [-4.064, -1.173, 10.996], [-8.128, -2.346, 10.996], [-3.048, 2.933, 10.996], [-7.789, 4.106, 8.61], [-11.853, 2.933, 8.61], [-2.709, 9.385, 8.61], [-6.773, 8.212, 8.61], [-10.837, 7.039, 8.61], [-5.757, 12.318, 8.61], [-5.757, -2.933, 8.61], [-9.821, -4.106, 8.61], [-0.677, 2.346, 8.61], [-4.741, 1.173, 8.61], [-8.805, 0.0, 8.61], [-3.725, 5.279, 8.61], [-6.434, -0.587, 7.061], [-10.498, -1.76, 7.061], [-1.355, 4.692, 7.061], [-5.418, 3.519, 7.061], [-9.482, 2.346, 7.061], [-4.402, 7.625, 7.061], [-8.466, 6.452, 7.061], [-12.53, 5.279, 7.061], [-3.386, 11.731, 7.061], [-7.45, 10.558, 7.061], [-7.45, -4.692, 7.061], [-2.371, 0.587, 7.061]]}}, {"contact_thickness": "8 planes", "contact_strains": [-0.0226, -0.0226], "area_A2": 185.93, "weight": 0.5, "values": {"electron_barrier_eV": 0.465, "hole_barrier_eV": 1.657, "work_function_of_slab_underside_eV": 4.096, "vacuum_level_change_on_adding_sheet_eV": -0.121, "rigid_work_of_separation_J_per_m2": 0.211, "spacing_between_outer_planes_A": 3.737}, "largest_force_eV_per_A": 0.01, "structure_from_learned_potential": {"cell_A": [[-4.064, 14.078, 0.0], [-10.16, -10.558, 0.0], [0.0, 0.0, 36.151]], "symbols": ["Ga", "Ga", "Te", "Te", "Ga", "Ga", "Te", "Te", "Ga", "Ga", "Te", "Te", "Ga", "Ga", "Te", "Te", "Ga", "Ga", "Te", "Te", "Ga", "Ga", "Te", "Te", "Ga", "Ga", "Te", "Te", "Ga", "Ga", "Te", "Te", "Ga", "Ga", "Te", "Te", "Ga", "Ga", "Te", "Te", "Ga", "Ga", "Te", "Te", "Ga", "Ga", "Te", "Te", "Ga", "Ga", "Te", "Te", "Sb", "Sb", "Sb", "Sb", "Sb", "Sb", "Sb", "Sb", "Sb", "Sb", "Sb", "Sb", "Sb", "Sb", "Sb", "Sb", "Sb", "Sb", "Sb", "Sb", "Sb", "Sb", "Sb", "Sb", "Sb", "Sb", "Sb", "Sb", "Sb", "Sb", "Sb", "Sb", "Sb", "Sb", "Sb", "Sb", "Sb", "Sb", "Sb", "Sb", "Sb", "Sb", "Sb", "Sb", "Sb", "Sb", "Sb", "Sb", "Sb", "Sb", "Sb", "Sb", "Sb", "Sb", "Sb", "Sb", "Sb", "Sb", "Sb", "Sb", "Sb", "Sb", "Sb", "Sb", "Sb", "Sb", "Sb", "Sb", "Sb", "Sb", "Sb", "Sb", "Sb", "Sb", "Sb", "Sb", "Sb", "Sb", "Sb", "Sb", "Sb", "Sb", "Sb", "Sb", "Sb", "Sb", "Sb", "Sb", "Sb", "Sb", "Sb", "Sb", "Sb", "Sb", "Sb", "Sb"], "positions_A": [[-20.676, -5.25, 27.844], [-20.667, -5.259, 25.414], [-20.684, -2.913, 29.132], [-20.701, -2.921, 24.136], [-22.726, -1.751, 27.871], [-22.73, -1.773, 25.448], [-22.708, 0.597, 29.151], [-22.744, 0.589, 24.227], [-24.753, 1.793, 27.926], [-24.752, 1.789, 25.511], [-24.74, 4.162, 29.151], [-24.71, 4.126, 24.227], [-18.665, -1.736, 27.845], [-18.671, -1.745, 25.416], [-18.638, 0.608, 29.121], [-18.666, 0.589, 24.13], [-20.681, 1.774, 27.868], [-20.678, 1.76, 25.444], [-20.66, 4.131, 29.122], [-20.676, 4.097, 24.163], [-22.695, 5.319, 27.875], [-22.674, 5.318, 25.452], [-22.71, 7.669, 29.132], [-22.692, 7.645, 24.14], [-16.63, 1.792, 27.819], [-16.635, 1.79, 25.388], [-16.622, 4.139, 29.087], [-16.62, 4.132, 24.104], [-18.652, 5.317, 27.818], [-18.644, 5.316, 25.386], [-18.671, 7.649, 29.117], [-18.666, 7.674, 24.125], [-20.689, 8.843, 27.843], [-20.685, 8.847, 25.414], [-20.7, 11.179, 29.132], [-20.69, 11.194, 24.137], [-12.549, 1.808, 27.863], [-12.54, 1.809, 25.439], [-12.56, 4.158, 29.117], [-12.528, 4.135, 24.126], [-14.59, 5.307, 27.815], [-14.587, 5.296, 25.383], [-14.613, 7.639, 29.118], [-14.621, 7.666, 24.155], [-16.643, 8.835, 27.86], [-16.649, 8.835, 25.435], [-16.65, 11.176, 29.149], [-16.631, 11.212, 24.221], [-18.674, 12.368, 27.871], [-18.685, 12.377, 25.448], [-18.661, 14.722, 29.12], [-18.627, 14.715, 24.159], [-9.129, 8.799, 20.56], [-9.111, -6.446, 20.552], [-0.015, -0.011, 20.585], [-4.074, -1.16, 20.581], [-8.117, -2.322, 20.518], [-3.039, 2.931, 20.584], [-7.14, 1.788, 20.548], [-11.207, 0.582, 20.521], [-2.019, 7.014, 20.521], [-6.109, 5.852, 20.562], [-10.173, 4.709, 20.563], [-5.095, 9.936, 20.551], [-7.81, 4.122, 18.987], [-11.875, 2.954, 19.002], [-2.729, 9.368, 18.974], [-6.778, 8.192, 18.987], [-10.82, 7.048, 18.988], [-5.768, 12.313, 19.021], [-5.732, -2.926, 18.996], [-9.8, -4.113, 18.974], [-0.672, 2.343, 19.022], [-4.744, 1.185, 19.02], [-8.814, 0.024, 18.972], [-3.736, 5.254, 19.0], [-8.466, 6.452, 16.603], [-12.53, 5.279, 16.603], [-3.386, 11.731, 16.603], [-7.45, 10.558, 16.603], [-7.45, -4.692, 16.603], [-2.371, 0.587, 16.603], [-6.434, -0.587, 16.603], [-10.498, -1.76, 16.603], [-11.514, -5.866, 16.603], [-5.418, 3.519, 16.603], [-9.482, 2.346, 16.603], [-4.402, 7.625, 16.603], [-7.112, 1.76, 15.051], [-11.176, 0.587, 15.051], [-2.032, 7.039, 15.051], [-6.096, 5.866, 15.051], [-10.16, 4.692, 15.051], [-5.08, 9.972, 15.051], [-9.144, 8.798, 15.051], [-9.144, -6.452, 15.051], [-4.064, 14.078, 15.051], [-4.064, -1.173, 15.051], [-8.128, -2.346, 15.051], [-3.048, 2.933, 15.051], [-7.789, 4.106, 12.554], [-11.853, 2.933, 12.554], [-2.709, 9.385, 12.554], [-6.773, 8.212, 12.554], [-10.837, 7.039, 12.554], [-5.757, 12.318, 12.554], [-5.757, -2.933, 12.554], [-9.821, -4.106, 12.554], [-0.677, 2.346, 12.554], [-4.741, 1.173, 12.554], [-8.805, 0.0, 12.554], [-3.725, 5.279, 12.554], [-6.434, -0.587, 11.002], [-10.498, -1.76, 11.002], [-1.355, 4.692, 11.002], [-5.418, 3.519, 11.002], [-9.482, 2.346, 11.002], [-4.402, 7.625, 11.002], [-8.466, 6.452, 11.002], [-12.53, 5.279, 11.002], [-3.386, 11.731, 11.002], [-7.45, 10.558, 11.002], [-7.45, -4.692, 11.002], [-2.371, 0.587, 11.002], [-7.112, 1.76, 8.555], [-11.176, 0.587, 8.555], [-2.032, 7.039, 8.555], [-6.096, 5.866, 8.555], [-10.16, 4.692, 8.555], [-5.08, 9.972, 8.555], [-9.144, 8.798, 8.555], [-9.144, -6.452, 8.555], [-4.064, 14.078, 8.555], [-4.064, -1.173, 8.555], [-8.128, -2.346, 8.555], [-3.048, 2.933, 8.555], [-5.757, -2.933, 7.0], [-9.821, -4.106, 7.0], [-10.837, -8.212, 7.0], [-4.741, 1.173, 7.0], [-8.805, 0.0, 7.0], [-3.725, 5.279, 7.0], [-7.789, 4.106, 7.0], [-11.853, 2.933, 7.0], [-12.869, -1.173, 7.0], [-6.773, 8.212, 7.0], [-10.837, 7.039, 7.0], [-5.757, 12.318, 7.0]]}, "structure_after_dft": {"cell_A": [[-4.064, 14.078, 0.0], [-10.16, -10.558, 0.0], [0.0, 0.0, 36.151]], "symbols": ["Ga", "Ga", "Te", "Te", "Ga", "Ga", "Te", "Te", "Ga", "Ga", "Te", "Te", "Ga", "Ga", "Te", "Te", "Ga", "Ga", "Te", "Te", "Ga", "Ga", "Te", "Te", "Ga", "Ga", "Te", "Te", "Ga", "Ga", "Te", "Te", "Ga", "Ga", "Te", "Te", "Ga", "Ga", "Te", "Te", "Ga", "Ga", "Te", "Te", "Ga", "Ga", "Te", "Te", "Ga", "Ga", "Te", "Te", "Sb", "Sb", "Sb", "Sb", "Sb", "Sb", "Sb", "Sb", "Sb", "Sb", "Sb", "Sb", "Sb", "Sb", "Sb", "Sb", "Sb", "Sb", "Sb", "Sb", "Sb", "Sb", "Sb", "Sb", "Sb", "Sb", "Sb", "Sb", "Sb", "Sb", "Sb", "Sb", "Sb", "Sb", "Sb", "Sb", "Sb", "Sb", "Sb", "Sb", "Sb", "Sb", "Sb", "Sb", "Sb", "Sb", "Sb", "Sb", "Sb", "Sb", "Sb", "Sb", "Sb", "Sb", "Sb", "Sb", "Sb", "Sb", "Sb", "Sb", "Sb", "Sb", "Sb", "Sb", "Sb", "Sb", "Sb", "Sb", "Sb", "Sb", "Sb", "Sb", "Sb", "Sb", "Sb", "Sb", "Sb", "Sb", "Sb", "Sb", "Sb", "Sb", "Sb", "Sb", "Sb", "Sb", "Sb", "Sb", "Sb", "Sb", "Sb", "Sb", "Sb", "Sb", "Sb", "Sb"], "positions_A": [[-20.677, -5.256, 27.856], [-20.672, -5.26, 25.426], [-20.686, -2.917, 29.131], [-20.705, -2.918, 24.158], [-22.727, -1.753, 27.882], [-22.731, -1.765, 25.456], [-22.714, 0.595, 29.147], [-22.743, 0.594, 24.234], [-24.754, 1.787, 27.922], [-24.754, 1.788, 25.504], [-24.742, 4.15, 29.147], [-24.725, 4.128, 24.236], [-18.666, -1.74, 27.856], [-18.673, -1.742, 25.426], [-18.646, 0.603, 29.122], [-18.67, 0.597, 24.16], [-20.686, 1.773, 27.881], [-20.685, 1.768, 25.456], [-20.668, 4.127, 29.126], [-20.681, 4.107, 24.185], [-22.7, 5.312, 27.884], [-22.687, 5.315, 25.46], [-22.712, 7.662, 29.131], [-22.7, 7.645, 24.16], [-16.631, 1.789, 27.845], [-16.636, 1.793, 25.413], [-16.624, 4.134, 29.105], [-16.625, 4.133, 24.134], [-18.652, 5.31, 27.844], [-18.646, 5.313, 25.412], [-18.67, 7.648, 29.121], [-18.665, 7.67, 24.157], [-20.69, 8.838, 27.856], [-20.688, 8.845, 25.426], [-20.7, 11.175, 29.131], [-20.693, 11.193, 24.157], [-12.552, 1.797, 27.88], [-12.549, 1.802, 25.454], [-12.558, 4.149, 29.121], [-12.541, 4.132, 24.159], [-14.592, 5.301, 27.843], [-14.593, 5.296, 25.411], [-14.609, 7.639, 29.124], [-14.62, 7.66, 24.179], [-16.638, 8.83, 27.877], [-16.644, 8.832, 25.451], [-16.646, 11.174, 29.145], [-16.635, 11.202, 24.231], [-18.673, 12.361, 27.881], [-18.682, 12.371, 25.456], [-18.662, 14.712, 29.126], [-18.64, 14.713, 24.181], [-9.129, 8.803, 20.455], [-9.111, -6.433, 20.444], [-0.002, -0.011, 20.478], [-4.07, -1.166, 20.476], [-8.124, -2.323, 20.392], [-3.039, 2.936, 20.481], [-7.144, 1.778, 20.439], [-11.194, 0.575, 20.391], [-2.011, 7.026, 20.396], [-6.1, 5.853, 20.456], [-10.171, 4.703, 20.454], [-5.078, 9.934, 20.441], [-7.805, 4.119, 18.89], [-11.871, 2.95, 18.892], [-2.724, 9.368, 18.849], [-6.775, 8.193, 18.89], [-10.819, 7.047, 18.891], [-5.763, 12.311, 18.926], [-5.732, -2.926, 18.891], [-9.799, -4.113, 18.851], [-0.669, 2.344, 18.93], [-4.742, 1.183, 18.927], [-8.809, 0.021, 18.847], [-3.732, 5.255, 18.895], [-8.466, 6.452, 16.505], [-12.53, 5.279, 16.505], [-3.386, 11.731, 16.505], [-7.45, 10.558, 16.505], [-7.45, -4.692, 16.505], [-2.371, 0.587, 16.505], [-6.434, -0.587, 16.505], [-10.498, -1.76, 16.505], [-11.514, -5.866, 16.505], [-5.418, 3.519, 16.505], [-9.482, 2.346, 16.505], [-4.402, 7.625, 16.505], [-7.112, 1.76, 14.963], [-11.176, 0.587, 14.963], [-2.032, 7.039, 14.963], [-6.096, 5.866, 14.963], [-10.16, 4.692, 14.963], [-5.08, 9.972, 14.963], [-9.144, 8.798, 14.963], [-9.144, -6.452, 14.963], [-4.064, 14.078, 14.963], [-4.064, -1.173, 14.963], [-8.128, -2.346, 14.963], [-3.048, 2.933, 14.963], [-7.789, 4.106, 12.601], [-11.853, 2.933, 12.601], [-2.709, 9.385, 12.601], [-6.773, 8.212, 12.601], [-10.837, 7.039, 12.601], [-5.757, 12.318, 12.601], [-5.757, -2.933, 12.601], [-9.821, -4.106, 12.601], [-0.677, 2.346, 12.601], [-4.741, 1.173, 12.601], [-8.805, 0.0, 12.601], [-3.725, 5.279, 12.601], [-6.434, -0.587, 11.059], [-10.498, -1.76, 11.059], [-1.355, 4.692, 11.059], [-5.418, 3.519, 11.059], [-9.482, 2.346, 11.059], [-4.402, 7.625, 11.059], [-8.466, 6.452, 11.059], [-12.53, 5.279, 11.059], [-3.386, 11.731, 11.059], [-7.45, 10.558, 11.059], [-7.45, -4.692, 11.059], [-2.371, 0.587, 11.059], [-7.112, 1.76, 8.672], [-11.176, 0.587, 8.672], [-2.032, 7.039, 8.672], [-6.096, 5.866, 8.672], [-10.16, 4.692, 8.672], [-5.08, 9.972, 8.672], [-9.144, 8.798, 8.672], [-9.144, -6.452, 8.672], [-4.064, 14.078, 8.672], [-4.064, -1.173, 8.672], [-8.128, -2.346, 8.672], [-3.048, 2.933, 8.672], [-5.757, -2.933, 7.121], [-9.821, -4.106, 7.121], [-10.837, -8.212, 7.121], [-4.741, 1.173, 7.121], [-8.805, 0.0, 7.121], [-3.725, 5.279, 7.121], [-7.789, 4.106, 7.121], [-11.853, 2.933, 7.121], [-12.869, -1.173, 7.121], [-6.773, 8.212, 7.121], [-10.837, 7.039, 7.121], [-5.757, 12.318, 7.121]]}}], "run_times": ["starting structure from the learned potential PET-MAD, 2 runs (124 to 148 atoms): 38 s each on 16 vCPUs (AMD EPYC, Intel Xeon).", "r²SCAN+rVV10 relaxation in our DFT code, 2 runs (124 to 148 atoms): 1,450 to 3,080 s each on 60 vCPUs (Intel Xeon).", "r²SCAN+rVV10 single point in our DFT code, 2 runs (124 to 148 atoms): 215 to 220 s each on 60 vCPUs (AMD EPYC).", "r²SCAN+rVV10 single points on the whole and its two parts in our DFT code, 2 runs (124 to 148 atoms): 186 to 279 s each on 60 vCPUs (AMD EPYC)."]}